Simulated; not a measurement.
{"subject": "A step of wet etching: the Si–N bond of Si(NH₂)₃–NH₂, attacked in water by HF₂⁻, with 2 further water molecules", "context": "The cluster is a free molecule that stands for one site of silicon nitride, with no lattice to hold it. The etchant is met in buffered and dilute HF. Clusters and etchants are crossed systematically, so this needn't be a workable etch, and one step's rate isn't a film's etch rate.", "cluster_smiles": "N[Si:1](N)(N)[NH2:2]", "etchant_smiles": "[F-:3].F", "numbered_atoms": "1 is the centre, 2 leaves it, and 3 or an atom like it attacks. Protons on N, O, S and halogens are free to move, so the names are of the starting forms.", "total_charge": -1, "method": {"search": "A learned potential (OrbMol-v2), with a correction for the solvent that we fitted to DFT, searched at random for the complexes, intermediates and saddles, with protons passing directly or by way of the other molecules. It kept only paths on which the named etchant breaks the named bond, though a water may bind the centre too, and which leave the cluster's other bonds whole. So an attack by another of the molecules, on another bond or on a capping group may be faster. Most of that search ran on a quicker network that we taught to copy the potential, which then refined the lowest. All structures are closed shells, so no path by way of radicals, or of the solid's own electrons and holes, was searched.", "structures_and_vibrations": "B3LYP-D4 in PySCF, in a C-PCM continuum of water with SMD's radii (but at least 2 Å for metals), then converged the lowest candidates, followed each saddle downhill to both its ends by relaxations in short steps, and gave the vibrations, by differences of its forces. Its basis is def2-SVP on H to F, and def2-TZVP on heavier atoms without the main groups' f functions, with diffuse functions on N, chalcogens and halogens. Every structure, vibration and energy here is from DFT or beyond. ", "energies": "Final energies are single points by PySCF, in the def2-TZVPD basis with density fitting, in SMD's continuum of water at 25 °C, with SMD18's radii for Br and I and at least 2 Å for each metal. Elements past Kr have def2's scalar-relativistic core potentials, and there is no other relativity, no spin–orbit coupling and no counterpoise correction. The second continuum is C-PCM, with 1.2 times the van der Waals radii (1.32 Å for H, and at least 2.4 Å for metals) and no surface tensions. The values in a vacuum are on the same structures. There most ions with two or more negative charges don't bind their last electrons, which only the basis holds in. CCSD(T) is a composite estimate of its basis limit in a vacuum, with ωB97M-V's solvation energy added: Hartree–Fock in quadruple zeta, MP2's correlation extrapolated from triple and quadruple zeta (both by PySCF), and Psi4's DLPNO-CCSD(T) less its local MP2 in triple zeta, with its normal cut-offs, but for a tight one on pairs and looser ones on triples. The bases are jun-cc-pV(n+d)Z for H, B to F and Al to Cl, cc-pwCVnZ for the d block, and aug-cc-pwCVnZ less its highest diffuse shell for the heavier p block, with core potentials from Cu on. The d block's outer cores and the heavier p block's d shells are correlated, and other cores are frozen. On 14 small reactions of ours, the local approximation was 0.014 eV (0.6% of their mean size) from canonical CCSD(T) on average, and at most 0.04 eV (3%), and bound every complex a little too weakly.", "charges_and_bond_orders": "Charges, Wiberg's bond orders (both in intrinsic atomic orbitals) and frontier levels are ωB97M-V's in SMD. Atoms are numbered by their lines in that point's own structure, and angles are in degrees.", "free_energies": "A free energy adds to each method's energy the zero-point and thermal terms of a rigid rotor and harmonic oscillator, with Grimme's free-rotor entropy for soft modes, at 1 mol/L. Each state is the lowest arrangement that was found for it, with no symmetry number or entropy of conformers, so values are for one bond. Changes of conformer and of hydrogen bonds, the moves of protons away from an intermediate's centre or within the reactants' and products' complexes, and a metal's uptake of water are all taken to be fast.", "barriers_and_rates": "The barrier is the largest rise in free energy along the path, from the separate reactants, their complex, or any intermediate that is reached before that rise's top. B3LYP-D4, with estimated thermal terms, judges which minima off the path are so reached. But where such a minimum seemed deep enough to raise the barrier, and its way in lay within about 30 kJ/mol of that top, ωB97M-V at 25 °C settles it for all methods. Every method's barrier is along the path that is lowest by ωB97M-V, which needn't be its own lowest. Rates are Eyring's, with no tunnelling or recrossing. The continuum is that of pure water at 25 °C at every temperature, which is a rough stand-in for a hot or concentrated bath, and its own entropy is counted in the energy. Bringing molecules together costs a gas's entropy here, so a barrier from the separate reactants probably grows too fast with temperature, by roughly 15 kJ/mol in 100 K, and these rates give no reliable activation energy."}, "known_errors": "These calculations missed their check against measurements, in every method. On 31 measured rates of molecules in water, ωB97M-V's barriers are 13 kJ/mol (17%) off on average, which is over a hundredfold in rate. It orders 49 of 53 clearly different pairs of molecules' rates rightly, but its differences are about as far off as the measured ones are large. Against 19 etch rates of Si, Ge and their compounds, each taken as one site's barrier, it's 27 kJ/mol (30%) off, and orders only 16 of 21 clear pairs rightly, so it doesn't predict selectivities. Its 22 activation energies are 30 kJ/mol (51%) too low on average. No molecule tested an oxidation, fluoride's attack on Si, or any bond of Si or Ge but Si–O, and nothing tested HfO₂, ZrO₂, a low-k film or any III–V compound but AlN. For Si–N bonds, ωB97M-V's barriers are 38 kJ/mol (40%) too low on average against six etch rates of silicon nitride, and they wrongly make it faster than silica in dilute HF. In our own tests, three new searches in place of the one, with an earlier and less thorough way of following them up, moved 102 barriers by 4 kJ/mol (6%) on average, 13 of them by over 10, and by at most 26. Converging and vibrating the structures again in a triple-zeta basis on every atom moved 21 smaller cases' barriers by 1.2 kJ/mol (1.4%) on average, and by at most 4. The forces leave out the grid's response. Adding it, on a finer grid, moved 34 structures' free energies by 0.3 kJ/mol on average (0.4% of a typical barrier), and by at most 3.", "separate_reactants": {"about": "The zero of every level is the cluster alone at 1 mol/L, and the etchant together with its waters at 1 mol/L, each in the continuum. The etchant's waters are arranged as in a further search, for forms with fewer hydrogen bonds, whose softer vibrations lower the free energy. ", "cluster": {"centre": "Si2", "centre's_charge": 1.73, "centre's_neighbours": [{"atoms": "Si2–N5", "group": "NH₂, which leaves", "length_ang": 1.724, "bond_order": 0.8, "charge": -1.06, "hydrogen_bonds_accepted": 0}, {"atoms": "Si2–N1", "group": "NH₂", "length_ang": 1.724, "bond_order": 0.8, "charge": -1.06, "hydrogen_bonds_accepted": 0, "angle_from_the_leaving_atom": 103}, {"atoms": "Si2–N3", "group": "NH₂", "length_ang": 1.724, "bond_order": 0.8, "charge": -1.06, "hydrogen_bonds_accepted": 0, "angle_from_the_leaving_atom": 103}, {"atoms": "Si2–N4", "group": "NH₂", "length_ang": 1.724, "bond_order": 0.8, "charge": -1.06, "hydrogen_bonds_accepted": 0, "angle_from_the_leaving_atom": 123}], "highest_filled_eV": -9.204, "lowest_empty_eV": 0.841}, "etchant_with_its_waters": {"molecules": "HF₂⁻ + 2 H₂O", "highest_filled_eV": -11.267, "imaginary_modes_counted_as_real_per_cm": ["16i", "4i"]}}, "mechanism": "associative: the centre takes a new group, and the bond breaks afterwards", "lowest_path_found": [{"point": "the reactants' complex", "molecules": "SiH₉N₄⁺ + 2 F⁻ + 2 H₂O", "free_energy_at_25_C_kJ_per_mol": {"ωB97M-V": 35.6, "PBE0-D3(BJ)": 27.7, "r²SCAN-D4": 23.3, "LC-ωPBE-D3(BJ)": 31.8, "CCSD(T)": 43.3, "ωB97M-V in C-PCM": 47.8}, "energy_without_thermal_terms_by_ωB97M-V_kJ_per_mol": -41.2, "centre": "Si2", "centre's_charge": 1.77, "centre's_neighbours": [{"atoms": "Si2–N5", "group": "NH₃, which leaves", "length_ang": 1.811, "bond_order": 0.59, "charge": -0.85, "hydrogen_bonds_accepted": 0}, {"atoms": "Si2–N1", "group": "NH₂", "length_ang": 1.703, "bond_order": 0.85, "charge": -1.05, "hydrogen_bonds_accepted": 0, "angle_from_the_leaving_atom": 102}, {"atoms": "Si2–N3", "group": "NH₂", "length_ang": 1.691, "bond_order": 0.88, "charge": -1.04, "hydrogen_bonds_accepted": 0, "angle_from_the_leaving_atom": 116}, {"atoms": "Si2–N4", "group": "NH₂", "length_ang": 1.721, "bond_order": 0.79, "charge": -1.03, "hydrogen_bonds_accepted": 1, "angle_from_the_leaving_atom": 101}], "imaginary_modes_counted_as_real_per_cm": ["11i"]}, {"point": "saddle 1", "what": "Between the two ends of its descents, Si2–F6 forms.", "unstable_mode_per_cm": "152i", "that_mode_mostly_changes": ["Si2–F6"], "free_energy_at_25_C_kJ_per_mol": {"ωB97M-V": 51.8, "PBE0-D3(BJ)": 55.9, "r²SCAN-D4": 45.4, "LC-ωPBE-D3(BJ)": 54.0, "CCSD(T)": 59.6, "ωB97M-V in C-PCM": 62.7}, "energy_without_thermal_terms_by_ωB97M-V_kJ_per_mol": -24.6, "centre": "Si2", "centre's_charge": 1.74, "centre's_neighbours": [{"atoms": "Si2–N5", "group": "NH₂, which leaves", "length_ang": 1.706, "bond_order": 0.84, "charge": -1.04, "hydrogen_bonds_accepted": 0}, {"atoms": "Si2–N1", "group": "NH₃", "length_ang": 1.852, "bond_order": 0.53, "charge": -0.81, "hydrogen_bonds_accepted": 0, "angle_from_the_leaving_atom": 111}, {"atoms": "Si2–N3", "group": "NH₂", "length_ang": 1.711, "bond_order": 0.83, "charge": -1.04, "hydrogen_bonds_accepted": 0, "angle_from_the_leaving_atom": 130}, {"atoms": "Si2–N4", "group": "NH₂", "length_ang": 1.74, "bond_order": 0.78, "charge": -1.06, "hydrogen_bonds_accepted": 0, "angle_from_the_leaving_atom": 100}, {"atoms": "Si2–F6", "group": "F", "length_ang": 2.299, "bond_order": 0.17, "charge": -0.69, "hydrogen_bonds_accepted": 2, "angle_from_the_leaving_atom": 80}]}, {"point": "intermediate 1", "what": "an adduct", "molecules": "SiH₉N₄F + F⁻ + 2 H₂O", "free_energy_at_25_C_kJ_per_mol": {"ωB97M-V": -10.9, "PBE0-D3(BJ)": -8.7, "r²SCAN-D4": -18.2, "LC-ωPBE-D3(BJ)": -7.6, "CCSD(T)": -9.3, "ωB97M-V in C-PCM": -1.7}, "energy_without_thermal_terms_by_ωB97M-V_kJ_per_mol": -93.8, "note": "It's the same molecule as intermediate 2, but for its conformer and any protons away from the centre, with a like group named as the one that leaves. So no saddle need be crossed between them.", "centre": "Si2", "centre's_charge": 1.76, "centre's_neighbours": [{"atoms": "Si2–N5", "group": "NH₂, which leaves", "length_ang": 1.767, "bond_order": 0.7, "charge": -1.02, "hydrogen_bonds_accepted": 1}, {"atoms": "Si2–N1", "group": "NH₃", "length_ang": 2.011, "bond_order": 0.41, "charge": -0.79, "hydrogen_bonds_accepted": 0, "angle_from_the_leaving_atom": 88}, {"atoms": "Si2–N3", "group": "NH₂", "length_ang": 1.735, "bond_order": 0.78, "charge": -1.06, "hydrogen_bonds_accepted": 0, "angle_from_the_leaving_atom": 119}, {"atoms": "Si2–N4", "group": "NH₂", "length_ang": 1.74, "bond_order": 0.78, "charge": -1.05, "hydrogen_bonds_accepted": 0, "angle_from_the_leaving_atom": 121}, {"atoms": "Si2–F6", "group": "F", "length_ang": 1.729, "bond_order": 0.47, "charge": -0.67, "hydrogen_bonds_accepted": 0, "angle_from_the_leaving_atom": 92}]}, {"point": "intermediate 2", "what": "an adduct", "molecules": "SiH₉N₄F + F⁻ + 2 H₂O", "free_energy_at_25_C_kJ_per_mol": {"ωB97M-V": -9.9, "PBE0-D3(BJ)": -7.8, "r²SCAN-D4": -17.2, "LC-ωPBE-D3(BJ)": -6.9, "CCSD(T)": -8.6, "ωB97M-V in C-PCM": -0.3}, "energy_without_thermal_terms_by_ωB97M-V_kJ_per_mol": -93.7, "note": "It's the same molecule as intermediate 1, but for its conformer and any protons away from the centre, with a like group named as the one that leaves. So no saddle need be crossed between them.", "centre": "Si2", "centre's_charge": 1.76, "centre's_neighbours": [{"atoms": "Si2–N5", "group": "NH₃, which leaves", "length_ang": 2.011, "bond_order": 0.41, "charge": -0.79, "hydrogen_bonds_accepted": 0}, {"atoms": "Si2–N1", "group": "NH₂", "length_ang": 1.736, "bond_order": 0.78, "charge": -1.06, "hydrogen_bonds_accepted": 0, "angle_from_the_leaving_atom": 88}, {"atoms": "Si2–N3", "group": "NH₂", "length_ang": 1.766, "bond_order": 0.7, "charge": -1.02, "hydrogen_bonds_accepted": 1, "angle_from_the_leaving_atom": 88}, {"atoms": "Si2–N4", "group": "NH₂", "length_ang": 1.74, "bond_order": 0.78, "charge": -1.05, "hydrogen_bonds_accepted": 0, "angle_from_the_leaving_atom": 89}, {"atoms": "Si2–F6", "group": "F", "length_ang": 1.729, "bond_order": 0.47, "charge": -0.67, "hydrogen_bonds_accepted": 0, "angle_from_the_leaving_atom": 179}]}, {"point": "saddle 2", "what": "Between the two ends of its descents, Si2–N5 breaks.", "unstable_mode_per_cm": "68i", "that_mode_mostly_changes": ["Si2–N5"], "free_energy_at_25_C_kJ_per_mol": {"ωB97M-V": 15.7, "PBE0-D3(BJ)": 19.0, "r²SCAN-D4": 10.9, "LC-ωPBE-D3(BJ)": 22.5, "CCSD(T)": 20.0, "ωB97M-V in C-PCM": 25.3}, "energy_without_thermal_terms_by_ωB97M-V_kJ_per_mol": -59.7, "centre": "Si2", "centre's_charge": 1.82, "centre's_neighbours": [{"atoms": "Si2–N5", "group": "NH₃, which leaves", "length_ang": 2.665, "bond_order": 0.14, "charge": -0.84, "hydrogen_bonds_accepted": 0}, {"atoms": "Si2–N1", "group": "NH₂", "length_ang": 1.708, "bond_order": 0.84, "charge": -1.05, "hydrogen_bonds_accepted": 0, "angle_from_the_leaving_atom": 80}, {"atoms": "Si2–N3", "group": "NH₂", "length_ang": 1.727, "bond_order": 0.78, "charge": -1.02, "hydrogen_bonds_accepted": 1, "angle_from_the_leaving_atom": 80}, {"atoms": "Si2–N4", "group": "NH₂", "length_ang": 1.729, "bond_order": 0.76, "charge": -1.02, "hydrogen_bonds_accepted": 1, "angle_from_the_leaving_atom": 83}, {"atoms": "Si2–F6", "group": "F", "length_ang": 1.661, "bond_order": 0.55, "charge": -0.62, "hydrogen_bonds_accepted": 0, "angle_from_the_leaving_atom": 174}]}, {"point": "the products' complex", "molecules": "SiH₈N₃OF + NH₃ + F⁻ + H₂O", "free_energy_at_25_C_kJ_per_mol": {"ωB97M-V": -50.6, "PBE0-D3(BJ)": -46.6, "r²SCAN-D4": -59.5, "LC-ωPBE-D3(BJ)": -45.3, "CCSD(T)": -49.1, "ωB97M-V in C-PCM": -44.4}, "energy_without_thermal_terms_by_ωB97M-V_kJ_per_mol": -132.1, "centre": "Si2", "centre's_charge": 1.8, "centre's_neighbours": [{"atoms": "Si2–N5", "group": "NH₃, which leaves", "length_ang": 4.133, "bond_order": 0, "charge": -0.86, "hydrogen_bonds_accepted": 1}, {"atoms": "Si2–N1", "group": "NH₂", "length_ang": 1.759, "bond_order": 0.72, "charge": -1.02, "hydrogen_bonds_accepted": 1}, {"atoms": "Si2–N3", "group": "NH₃", "length_ang": 2.011, "bond_order": 0.41, "charge": -0.79, "hydrogen_bonds_accepted": 0}, {"atoms": "Si2–N4", "group": "NH₂", "length_ang": 1.726, "bond_order": 0.8, "charge": -1.05, "hydrogen_bonds_accepted": 0}, {"atoms": "Si2–F6", "group": "F", "length_ang": 1.724, "bond_order": 0.47, "charge": -0.67, "hydrogen_bonds_accepted": 0}, {"atoms": "Si2–O9", "group": "OH", "length_ang": 1.678, "bond_order": 0.7, "charge": -0.97, "hydrogen_bonds_accepted": 0}]}], "barrier": {"at_25_C_kJ_per_mol": {"ωB97M-V": 51.8, "PBE0-D3(BJ)": 55.9, "r²SCAN-D4": 45.4, "LC-ωPBE-D3(BJ)": 54.0, "CCSD(T)": 59.6, "ωB97M-V in C-PCM": 62.7}, "range_over_the_methods_kJ_per_mol": 17.3, "that_range_as_percent_of_ωB97M-V's_barrier": 33, "by_ωB97M-V_it_runs": "from the separate reactants to saddle 1", "its_parts_by_ωB97M-V_kJ_per_mol": {"energy_in_a_vacuum": 15.7, "the_continuum": -40.3, "zero_point_energy": 18.7, "thermal_enthalpy": -3.1, "minus_T_times_entropy": 60.8}, "the_same_rise_by_the_structures'_B3LYP-D4_kJ_per_mol": 57.7}, "rates": [{"celsius": 25, "barrier_by_ωB97M-V_kJ_per_mol": 51.8, "log10_of_the_rate_per_second_with_1_mol_per_L_of_etchant": {"ωB97M-V": 3.7, "PBE0-D3(BJ)": 3.0, "r²SCAN-D4": 4.8, "LC-ωPBE-D3(BJ)": 3.3, "CCSD(T)": 2.3, "ωB97M-V in C-PCM": 1.8}, "log10_of_the_dilute_rate_constant_from_the_separate_reactants_by_ωB97M-V_L_per_mol_s": 3.7}, {"celsius": 80, "barrier_by_ωB97M-V_kJ_per_mol": 63.0, "log10_of_the_rate_per_second_with_1_mol_per_L_of_etchant": {"ωB97M-V": 3.5, "PBE0-D3(BJ)": 2.9, "r²SCAN-D4": 4.5, "LC-ωPBE-D3(BJ)": 3.2, "CCSD(T)": 2.4, "ωB97M-V in C-PCM": 1.9}}], "another_path": {"mechanism": "associative: the centre takes a new group, and the bond breaks afterwards", "points": ["the reactants' complex", {"point": "saddle 3", "what": "Between the two ends of its descents, Si2–F6 forms.", "unstable_mode_per_cm": "165i", "that_mode_mostly_changes": ["Si2–F6"], "free_energy_at_25_C_kJ_per_mol": {"ωB97M-V": 55.6, "PBE0-D3(BJ)": 56.7, "r²SCAN-D4": 47.1, "LC-ωPBE-D3(BJ)": 58.1, "CCSD(T)": 64.4, "ωB97M-V in C-PCM": 68.3}, "energy_without_thermal_terms_by_ωB97M-V_kJ_per_mol": -30.6, "centre": "Si2", "centre's_charge": 1.76, "centre's_neighbours": [{"atoms": "Si2–N5", "group": "NH₃, which leaves", "length_ang": 1.85, "bond_order": 0.54, "charge": -0.8, "hydrogen_bonds_accepted": 0}, {"atoms": "Si2–N1", "group": "NH₂", "length_ang": 1.705, "bond_order": 0.85, "charge": -1.04, "hydrogen_bonds_accepted": 0, "angle_from_the_leaving_atom": 107}, {"atoms": "Si2–N3", "group": "NH₂", "length_ang": 1.727, "bond_order": 0.8, "charge": -1.06, "hydrogen_bonds_accepted": 0, "angle_from_the_leaving_atom": 105}, {"atoms": "Si2–N4", "group": "NH₂", "length_ang": 1.724, "bond_order": 0.8, "charge": -1.01, "hydrogen_bonds_accepted": 1, "angle_from_the_leaving_atom": 110}, {"atoms": "Si2–F6", "group": "F", "length_ang": 2.405, "bond_order": 0.15, "charge": -0.77, "hydrogen_bonds_accepted": 1, "angle_from_the_leaving_atom": 73}]}, "intermediate 2", "saddle 2", "the products' complex"], "barrier_at_25_C_kJ_per_mol": {"ωB97M-V": 55.6, "PBE0-D3(BJ)": 56.7, "r²SCAN-D4": 47.1, "LC-ωPBE-D3(BJ)": 58.1, "CCSD(T)": 64.4, "ωB97M-V in C-PCM": 68.3}}, "net_reaction": {"about": "That bond's reaction with the neutral reagent, between separate molecules in the continuum with no explicit water, each at 1 mol/L but for water, which is pure. Against eight measured equilibria, ωB97M-V's net reactions are 28 kJ/mol (109%) too favourable for the four in which HF replaces a borate's OH, and 6 (47%) off on average for the rest. Against the NBS tables (Wagman et al., J. Phys. Chem. Ref. Data 11, Suppl. 2, 1982), ωB97M-V in SMD hydrates a lone HF 14 kJ/mol (43%) too weakly, and a water 4 kJ/mol (16%) too strongly, which by itself makes the side with HF too high.", "smiles": "F + N[Si](N)(N)N >> N + N[Si](N)(N)F", "free_energy_at_25_C_kJ_per_mol": {"ωB97M-V": -97.4, "PBE0-D3(BJ)": -93.3, "r²SCAN-D4": -100.8, "LC-ωPBE-D3(BJ)": -94.6, "CCSD(T)": -95.3, "ωB97M-V in C-PCM": -98.0}, "energy_without_thermal_terms_by_ωB97M-V_kJ_per_mol": -91.0}, "starts_in_the_search": 10429, "series": ["Si–NH₂, with NH₂ or OH on the centre, in which what changes is the number of OH groups on the centre", "Si–NH₂, with NH₂ or F on the centre, in which what changes is the number of F groups on the centre", "Si–NH₂, with NH₂ or NHSiH₃ on the centre, in which what changes is the number of NHSiH₃ groups on the centre", "Si(NH₂)₃ bound to N, in which what changes is the group that leaves", "Si(NH₂)₃–NH₂ with each etchant"], "structures_ang": {"the separate cluster": ["N -1.198 -1.166 0.421", "Si 0.000 -0.001 -0.001", "N 0.064 1.573 0.702", "N -0.334 0.322 -1.661", "N 1.466 -0.730 0.536", "H -1.166 -1.616 1.333", "H -2.162 -1.032 0.125", "H -0.646 2.262 0.464", "H 0.356 1.682 1.670", "H -0.529 -0.448 -2.296", "H 0.169 1.063 -2.143", "H 2.333 -0.197 0.517", "H 1.647 -1.711 0.332"], "the reactants' complex": ["N 1.538 -1.168 -2.051", "Si 0.190 -0.567 -1.200", "N -1.163 -1.464 -1.675", "N -0.293 1.085 -1.211", "N 0.708 -0.759 0.525", "F 2.299 1.133 1.234", "F -1.203 -0.296 2.350", "O -2.565 1.139 0.637", "O 0.493 1.623 3.105", "H 2.486 -0.951 -1.750", "H 1.496 -1.269 -3.063", "H -2.109 -1.182 -1.431", "H -1.102 -2.450 -1.912", "H -0.648 1.457 -2.092", "H 0.338 1.768 -0.789", "H 1.136 -1.674 0.701", "H -0.085 -0.646 1.217", "H 1.433 0.000 0.808", "H -2.117 0.595 1.339", "H -1.864 1.208 -0.050", "H -0.173 0.926 2.881", "H 1.205 1.492 2.425"], "saddle 1": ["N 0.031 -1.277 -1.131", "Si -0.529 0.417 -0.634", "N 0.498 1.548 -1.404", "N -1.994 0.627 -1.549", "N -1.157 0.407 0.952", "F 1.399 0.066 0.567", "F -0.679 -3.201 0.484", "O 1.168 -2.161 2.030", "O 1.961 2.183 1.958", "H 1.053 -1.337 -1.116", "H -0.280 -1.508 -2.079", "H 0.083 2.358 -1.856", "H 1.423 1.743 -1.035", "H -2.822 0.099 -1.281", "H -1.937 0.676 -2.564", "H -2.072 0.806 1.138", "H -0.568 0.358 1.775", "H -0.320 -2.057 -0.479", "H 0.458 -2.614 1.499", "H 1.304 -1.315 1.540", "H 1.734 1.373 1.421", "H 1.248 2.809 1.765"], "intermediate 1": ["N 1.039 0.177 -0.902", "Si -0.952 0.455 -0.875", "N -0.754 1.283 0.636", "N -0.808 1.333 -2.370", "N -1.148 -1.301 -0.876", "F -2.663 0.703 -0.834", "F 2.026 -1.093 1.366", "O -0.319 -2.248 1.669", "O 1.911 1.054 2.767", "H 1.531 1.074 -0.931", "H 1.351 -0.344 -1.727", "H -1.577 1.468 1.202", "H 0.072 1.183 1.220", "H -1.647 1.513 -2.915", "H 0.004 1.254 -2.975", "H -2.080 -1.624 -1.132", "H -0.468 -1.850 -1.401", "H 1.402 -0.333 -0.067", "H 0.589 -1.850 1.628", "H -0.718 -1.940 0.812", "H 1.952 0.199 2.242", "H 1.258 0.887 3.462"], "intermediate 2": ["N -1.069 -1.143 -0.499", "Si 0.182 -0.259 -1.315", "N 0.148 1.507 -1.282", "N 1.521 -1.114 -2.025", "N 1.190 -0.220 0.424", "F -0.699 -0.303 -2.803", "F -0.256 0.868 2.537", "O -1.645 2.258 0.790", "O -1.387 -1.399 2.954", "H -1.170 -1.145 0.513", "H -1.974 -1.234 -0.951", "H 0.955 1.988 -0.884", "H -0.073 1.945 -2.175", "H 2.449 -1.117 -1.610", "H 1.578 -1.181 -3.037", "H 2.084 0.274 0.348", "H 0.662 0.228 1.204", "H -0.935 -0.516 2.801", "H -1.099 2.031 -0.008", "H -1.175 1.760 1.510", "H 1.416 -1.169 0.733", "H -0.704 -2.061 2.774"], "saddle 2": ["N 2.065 -1.702 -0.147", "Si 0.638 -0.780 -0.320", "N -0.946 -1.232 0.201", "N 0.861 0.932 -0.214", "N 0.948 -0.645 2.324", "F 0.418 -1.024 -1.948", "F -2.708 2.116 -2.109", "O -0.165 2.282 -2.548", "O -2.713 1.084 0.259", "H 2.298 -2.391 -0.859", "H 2.446 -1.950 0.759", "H -1.454 -1.852 -0.431", "H -1.065 -1.552 1.159", "H 1.825 1.243 -0.090", "H 0.282 1.410 0.476", "H 0.913 -1.514 2.862", "H 0.240 -0.025 2.723", "H -2.101 0.314 0.216", "H -1.154 2.225 -2.395", "H 0.225 1.801 -1.779", "H 1.854 -0.214 2.524", "H -2.710 1.474 -0.664"], "the products' complex": ["N 0.792 0.512 1.179", "Si 0.341 1.343 -0.305", "N -0.516 -0.373 -0.908", "N -1.175 2.133 -0.545", "N -2.058 -1.576 1.367", "F 1.057 2.817 0.233", "F 1.889 -1.304 -2.100", "O 2.767 -1.410 0.371", "O 1.451 1.215 -1.557", "H 0.135 -0.169 1.554", "H 1.107 1.114 1.938", "H -1.079 -0.835 -0.163", "H 0.217 -1.024 -1.228", "H -1.992 1.713 -0.974", "H -1.278 3.134 -0.413", "H -2.475 -0.854 1.959", "H -1.510 -2.177 1.988", "H -1.133 -0.230 -1.712", "H 2.501 -1.442 -0.587", "H 2.152 -0.724 0.736", "H 1.639 0.285 -1.858", "H -2.833 -2.150 1.024"], "saddle 3": ["N 2.338 -0.949 0.854", "Si 0.718 -0.810 0.341", "N 0.377 -2.383 -0.285", "N -0.693 -0.515 1.287", "N 0.720 0.292 -1.145", "F 1.134 1.422 1.135", "F -1.504 1.601 -1.801", "O -0.744 3.051 0.322", "O -2.956 -0.100 -0.448", "H 2.770 -0.178 1.353", "H 2.692 -1.857 1.146", "H -0.568 -2.609 -0.588", "H 1.056 -2.851 -0.881", "H -1.027 -1.319 1.820", "H -0.664 0.313 1.877", "H 1.049 -0.212 -1.976", "H 1.359 1.075 -0.973", "H -2.505 0.567 -1.030", "H -1.080 2.573 -0.474", "H -0.021 2.456 0.665", "H -0.210 0.737 -1.400", "H -2.242 -0.302 0.202"]}, "run_times": ["search by a learned potential (OrbMol-v2) plus a model of solvation, 4 runs (9 to 22 atoms): 122 to 1,532 s each on 16 vCPUs (AMD EPYC).", "convergence of saddles, with the descents to their ends, by B3LYP-D4 in C-PCM water, in PySCF, 3 runs (22 atoms): 377 to 545 s each on 8 vCPUs (AMD EPYC, Intel Xeon).", "relaxation of the lowest candidates by B3LYP-D4 in C-PCM water, in PySCF, 4 runs (22 atoms): 213 to 293 s each on 8 vCPUs (AMD EPYC, Intel Xeon).", "vibrations by B3LYP-D4 in C-PCM water, in PySCF, 7 runs (22 atoms): 267 to 452 s each on 16 vCPUs (AMD EPYC, Intel Xeon).", "relaxation of the lowest candidates by B3LYP-D4 in C-PCM water, in PySCF, 5 runs (2 to 13 atoms): 12 to 100 s each on 4 vCPUs (AMD EPYC, Intel Xeon).", "vibrations by B3LYP-D4 in C-PCM water, in PySCF, 5 runs (2 to 13 atoms): 7 to 189 s each on 4 vCPUs (AMD EPYC).", "search by a learned potential (OrbMol-v2) plus a model of solvation, 2 runs (2 to 4 atoms): 11 to 14 s each on 4 vCPUs (AMD EPYC).", "def2-TZVPD single points in PySCF, in four functionals in SMD water, and in ωB97M-V also in C-PCM and a vacuum, 12 runs (2 to 22 atoms): 11 to 478 s each on 4 vCPUs (AMD EPYC, Intel Xeon)."]}